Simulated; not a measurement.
{"material": "amorphous Ge₄₂Se₅₈", "family": "selector and phase-change alloys", "design": {"base": "Se", "second": "Ge", "second_percent": 42, "third": null, "third_percent": 0, "fourth": null, "fourth_percent": 0}, "nominal_atomic_percent": {"Ge": 42.0, "Se": 58.0}, "method": "One cell of this glass, which learned potentials quenched from the melt and DFT then relaxed. One cell's values scatter about the glass's. The melts were cooled under a load, which was chosen to bring six trial glasses near their measured densities. So fast a quench leaves more disorder than a real glass has, and the composition may really crystallise or unmix. VASP then calculated the cells in r²SCAN+rVV10 at one k-point, without spin. A learned potential proposes how the ions follow a strain or a field, and directions in which it slides are pinned. That can leave one cell's modulus a fifth too high. The moduli are Voigt's averages, an upper bound. Neighbours are counted within 0.4 Å of the sum of their covalent radii but not across four-membered rings, and their means are over the atoms. The mean bond length averages each kind of bond's median. The formation energy is from the elements' crystals and molecules, with no correction. The electrons' responses are plain r²SCAN's. The spectrum is of independent electrons on a finer mesh, with the empty bands raised by HSE06's shift. Tauc's line is fitted where α is 100,000 to 400,000 per cm. The index is at 1550 nm, from that spectrum alone. The index leaves out the defects' absorption, below the Tauc gap or under 0.25 eV in r²SCAN. A nearly gapless cell's index can be a fifth from the others'.", "check_against_measurements": {"summary": "Against measurements on chalcogenide films and glasses, this method's mean error, and its root-mean-square error in a change, were: density 3% low and 4% (32 cases, and 1 with no value); Young's modulus 14% low and 20% (32 cases); index 7% high and 11% (18 cases); dielectric constant κ 4% high and 24% (8 cases, and 2 with no value); Tauc gap 22% low and 29% (27 cases). Over amorphous materials of all sorts, they were 1% high and 2% for 50 bond lengths, and 1% high and 13% for 53 coordination numbers. Between like materials the Tauc gap did no better than predicting no change. There were too few cases to judge dielectric constant κ. No formation energy or thermal conductivity was compared.", "properties": {"density": {"bar": "met", "least_change_taken_as_resolved": "10%"}, "Young's modulus": {"bar": "missed, with an error in a change of 20%, against a bar of 13% and 44% for predicting no change", "least_change_taken_as_resolved": "22%"}, "refractive index": {"bar": "missed, with an error in a change of 11%, against a bar of 3.5% and 22% for predicting no change", "least_change_taken_as_resolved": "13%"}, "mean bond length": {"bar": "missed, with an error in a change of 2.7% among films, against a bar of 2% and 22% for predicting no change", "least_change_taken_as_resolved": "4%"}, "mean coordination number": {"bar": "missed, with an error in a change of 13% (15% among films), against a bar of 10% and 69% for predicting no change", "least_change_taken_as_resolved": "17%"}}, "failed": {"Tauc gap, between like materials": "an error in a change of 29%, against a bar of 9% and 24% for predicting no change"}}, "atoms_in_the_cell": {"Ge": 42, "Se": 58}, "density_g_per_cm3": 4.583, "youngs_modulus_gpa": 22.722, "mean_coordination": 2.8, "mean_bond_length_angstrom": 2.459, "formation_energy_ev_per_atom": -0.169, "static_dielectric_constant": 16.173, "refractive_index": 2.98, "tauc_gap_ev": 1.203, "bulk_modulus_gpa": 18.323, "shear_modulus_gpa": 8.784, "electronic_dielectric_constant": 8.39, "hse06_gap_between_levels_at_gamma_ev": 1.351, "failures": [], "structure_from_the_learned_potential": {"cubic_cell_side_angstrom": 14.023, "positions_angstrom": {"Ge": [[6.96, 13.751, 3.659], [11.872, 12.72, 10.718], [12.98, 2.822, 6.312], [5.46, 11.745, 12.317], [8.049, 9.573, 10.605], [0.302, 0.224, 1.601], [4.851, 8.378, 12.678], [4.726, 11.547, 6.486], [1.644, 9.729, 6.431], [8.932, 5.993, 10.379], [11.689, 4.959, 3.215], [4.07, 13.996, 9.307], [5.416, 4.555, 5.595], [10.041, 12.788, 0.745], [3.986, 1.219, 13.004], [6.103, 1.811, 1.954], [8.267, 13.214, 10.415], [7.71, 2.895, 12.571], [10.589, 0.831, 8.046], [3.119, 4.398, 12.819], [11.104, 1.352, 3.827], [3.144, 4.889, 2.702], [6.493, 13.782, 8.786], [13.963, 0.38, 8.355], [1.874, 6.865, 11.123], [6.764, 3.443, 8.792], [1.509, 7.267, 0.361], [9.678, 8.895, 3.167], [8.1, 7.195, 5.56], [13.352, 8.853, 9.229], [11.111, 8.193, 12.157], [11.89, 9.238, 5.787], [6.996, 5.667, 2.606], [3.849, 2.397, 2.973], [0.886, 7.686, 3.594], [3.402, 12.629, 2.456], [11.283, 2.019, 0.378], [13.988, 1.722, 12.021], [9.685, 12.195, 3.991], [0.947, 10.551, 2.757], [10.06, 5.344, 13.859], [2.077, 1.646, 6.766]], "Se": [[0.521, 6.783, 9.178], [5.289, 5.107, 7.871], [5.901, 2.805, 10.855], [8.997, 9.176, 12.721], [7.715, 4.672, 4.876], [9.492, 10.28, 5.354], [0.994, 3.922, 6.453], [13.036, 0.697, 5.323], [0.781, 5.477, 2.748], [4.502, 2.392, 5.293], [11.654, 12.682, 2.803], [2.247, 0.646, 3.469], [2.39, 8.886, 12.308], [3.02, 12.834, 7.5], [1.67, 1.558, 13.944], [11.296, 8.657, 8.12], [0.96, 11.529, 4.955], [9.026, 4.202, 8.865], [7.116, 1.561, 7.374], [7.29, 8.079, 3.322], [13.178, 8.982, 2.593], [5.808, 3.368, 0.056], [7.78, 7.684, 9.202], [8.885, 13.979, 5.263], [12.447, 0.225, 13.406], [5.349, 11.854, 4.229], [11.009, 3.779, 5.373], [3.026, 2.06, 9.121], [5.682, 10.028, 10.628], [0.745, 7.569, 5.958], [3.824, 6.111, 0.651], [5.03, 10.441, 0.169], [12.059, 12.775, 8.156], [4.224, 6.229, 4.399], [3.979, 9.294, 6.583], [2.746, 8.962, 2.794], [9.342, 4.626, 1.98], [11.401, 7.253, 0.306], [1.069, 11.896, 0.834], [6.788, 11.772, 7.57], [11.234, 6.332, 10.691], [0.316, 13.632, 10.702], [7.418, 13.092, 12.62], [12.462, 2.449, 8.686], [8.086, 11.885, 2.233], [3.495, 12.893, 11.465], [3.894, 5.736, 10.865], [12.91, 9.606, 11.517], [10.56, 7.175, 4.804], [9.255, 1.11, 1.136], [0.853, 10.545, 8.545], [12.684, 2.749, 2.146], [11.27, 3.673, 12.707], [0.709, 5.482, 12.684], [7.967, 5.6, 12.583], [5.015, 13.834, 0.872], [10.005, 0.775, 10.564], [9.354, 11.241, 9.538]]}}, "structure_relaxed_by_dft": {"cubic_cell_side_angstrom": 14.035, "positions_angstrom": {"Ge": [[6.472, 13.367, 3.473], [11.927, 12.717, 10.63], [13.175, 2.842, 6.253], [5.502, 11.915, 12.352], [8.041, 9.598, 10.595], [0.338, 13.983, 1.168], [4.932, 8.477, 12.598], [4.769, 11.344, 6.497], [1.615, 9.675, 6.812], [8.922, 6.022, 10.454], [11.8, 4.968, 3.218], [4.172, 13.957, 9.219], [5.434, 4.495, 5.642], [9.967, 12.811, 0.746], [3.751, 1.348, 12.787], [6.011, 1.747, 1.832], [8.372, 13.213, 10.317], [7.721, 2.856, 12.544], [10.771, 0.747, 7.783], [3.135, 4.498, 13.111], [11.116, 1.294, 3.882], [3.079, 4.959, 2.825], [6.582, 13.772, 8.708], [0.076, 0.293, 8.262], [1.872, 6.839, 11.282], [6.84, 3.415, 8.815], [1.568, 7.525, 0.522], [9.819, 8.953, 3.072], [8.129, 7.345, 5.445], [13.367, 8.814, 9.481], [11.036, 8.205, 12.322], [12.097, 9.252, 5.795], [7.027, 5.549, 2.657], [3.781, 2.376, 2.884], [0.782, 7.897, 3.719], [3.106, 12.523, 1.849], [11.241, 1.996, 0.431], [13.872, 1.814, 11.935], [9.443, 12.216, 3.943], [0.983, 10.971, 3.044], [9.969, 5.33, 13.98], [2.254, 1.572, 6.588]], "Se": [[0.464, 6.715, 9.374], [5.351, 5.059, 7.915], [5.889, 2.85, 10.855], [8.866, 9.152, 12.767], [7.751, 4.703, 4.982], [9.49, 10.274, 5.277], [1.222, 3.872, 6.345], [13.11, 0.68, 5.303], [0.706, 5.663, 2.824], [4.59, 2.298, 5.217], [11.529, 12.79, 2.948], [2.228, 0.581, 3.211], [2.443, 8.932, 12.317], [3.1, 12.741, 7.474], [1.516, 1.811, 13.894], [11.419, 8.719, 8.194], [0.825, 11.444, 5.514], [9.094, 4.194, 8.996], [7.305, 1.603, 7.359], [7.399, 8.002, 3.103], [13.125, 9.212, 2.739], [5.844, 3.444, 0.045], [7.732, 7.672, 9.246], [8.417, 14.007, 4.988], [12.352, 0.247, 13.303], [5.294, 11.26, 4.227], [11.299, 4.057, 5.513], [3.096, 2.0, 8.969], [5.703, 10.196, 10.606], [0.525, 7.626, 6.1], [3.845, 6.307, 0.854], [5.106, 10.492, 0.125], [12.179, 12.675, 8.081], [4.171, 6.204, 4.602], [3.944, 9.133, 6.926], [2.697, 9.084, 3.073], [9.325, 4.495, 2.065], [11.276, 7.259, 0.466], [1.518, 12.192, 14.004], [6.868, 11.755, 7.491], [11.212, 6.391, 10.813], [0.338, 13.717, 10.685], [7.527, 13.199, 12.553], [12.608, 2.382, 8.592], [7.992, 11.731, 2.073], [3.51, 12.993, 11.42], [3.832, 5.619, 10.98], [12.891, 9.56, 11.77], [10.622, 7.209, 4.717], [9.182, 1.104, 1.182], [0.998, 10.42, 9.024], [12.681, 2.576, 2.247], [11.252, 3.715, 12.825], [0.701, 5.619, 12.955], [7.916, 5.58, 12.635], [4.841, 13.964, 0.546], [10.146, 0.751, 10.366], [9.458, 11.186, 9.54]]}}, "run_times": ["melt and quench on a learned NEP in LAMMPS, and an anneal on PET-MAD-S 1.6, 6 runs (100 atoms): 879 to 1,271 s each on 4 vCPUs (AMD EPYC).", "r²SCAN+rVV10 relaxation in VASP, 6 runs (100 atoms): 599 to 1,491 s each on 16 vCPUs (AMD EPYC, Intel Xeon).", "r²SCAN response to a field in VASP, 4 runs (100 atoms): 952 to 1,137 s each on 16 vCPUs (Intel Xeon).", "r²SCAN+rVV10 force constants in VASP, 4 runs (100 atoms): 426 to 960 s each on 16 vCPUs (AMD EPYC, Intel Xeon).", "r²SCAN+rVV10 elastic constants in VASP, 6 runs (100 atoms): 595 to 1,159 s each on 16 vCPUs (AMD EPYC, Intel Xeon).", "HSE06 levels in VASP, 4 runs (100 atoms): 144 to 221 s each on 16 vCPUs (AMD EPYC, Intel Xeon).", "r²SCAN optical spectrum in VASP, 4 runs (100 atoms): 330 to 411 s each on 16 vCPUs (Intel Xeon)."]}